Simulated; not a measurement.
{"material": "amorphous Si₅₇K₃₀P₁₃ oxide", "nominal_atomic_percent": {"K": 11.47, "O": 61.76, "P": 4.97, "Si": 21.8}, "how_its_cells_were_made": "The learned potential PET-MAD-S 1.6 cooled 6 melts of about 98 atoms (starting temperature 4100 to 4400 K) at 89 to 96 K/ps, with its pressure corrected to DFT's, to 45% of their starting temperature, and then to 300 K in a few ps. VASP, in r²SCAN+rVV10 without spin, then relaxed each glass's atoms and volume at 0 K. Springs kept the hot anions from pairing. So fast a quench leaves more disorder than a real glass has, and the composition may really crystallise or unmix.", "cell": "Number 3 of 6. One cell's values scatter about the glass's.", "atoms_in_the_cell": {"K": 11, "O": 60, "P": 5, "Si": 21}, "structure": {"method": "A learned potential's quench, last relaxed in r²SCAN+rVV10 by our DFT code.", "cubic_cell_side_angstrom": 11.634, "positions_angstrom": {"K": [[8.12, 9.77, 2.79], [3.56, 2.98, 10.92], [4.21, 10.6, 4.31], [11.32, 10.92, 9.43], [1.7, 3.73, 7.23], [6.49, 0.21, 8.24], [0.09, 11.6, 5.11], [9.81, 1.79, 1.96], [9.22, 5.86, 1.68], [8.45, 7.31, 10.0], [11.05, 4.17, 10.53]], "O": [[1.87, 4.67, 9.85], [4.3, 5.66, 6.34], [10.51, 6.65, 11.24], [1.95, 3.37, 3.46], [3.66, 6.62, 10.01], [11.38, 4.18, 2.42], [6.88, 4.7, 10.34], [9.49, 9.26, 8.54], [8.39, 4.71, 8.14], [8.11, 7.43, 4.71], [5.41, 4.37, 2.77], [3.45, 8.98, 11.25], [5.8, 7.95, 10.74], [2.45, 1.64, 1.37], [7.47, 1.64, 6.23], [6.87, 2.35, 3.66], [5.7, 6.57, 1.41], [2.07, 0.57, 3.42], [8.57, 3.4, 0.14], [1.76, 9.05, 7.55], [7.83, 8.02, 0.88], [10.62, 6.99, 4.04], [1.61, 6.77, 3.53], [0.78, 0.01, 0.47], [6.62, 11.39, 4.28], [1.07, 6.96, 0.98], [1.8, 1.05, 7.07], [5.3, 3.52, 5.32], [11.0, 4.27, 7.91], [8.04, 10.3, 6.68], [6.83, 5.63, 6.04], [9.89, 8.63, 6.12], [3.26, 5.7, 1.8], [10.02, 10.83, 1.48], [3.35, 10.86, 1.49], [5.84, 4.05, 7.88], [1.15, 7.37, 10.06], [2.18, 6.44, 7.88], [9.03, 1.22, 4.6], [4.58, 6.58, 3.86], [3.1, 8.3, 2.13], [9.94, 1.14, 7.04], [2.45, 11.14, 9.02], [3.97, 1.52, 8.41], [5.41, 9.2, 1.38], [5.64, 7.94, 5.75], [4.23, 2.11, 3.42], [0.63, 7.15, 5.93], [3.71, 10.94, 7.07], [7.42, 2.58, 9.58], [9.23, 3.38, 6.01], [11.59, 9.13, 0.01], [6.07, 2.7, 0.15], [3.08, 7.86, 5.75], [0.43, 4.79, 4.77], [7.81, 7.85, 7.28], [9.67, 5.93, 6.23], [4.17, 8.93, 8.79], [0.93, 10.27, 2.35], [11.43, 2.4, 4.26]], "P": [[9.06, 1.84, 6.09], [7.24, 3.27, 11.1], [2.96, 0.58, 7.86], [0.37, 3.62, 3.65], [8.82, 9.16, 7.22]], "Si": [[5.58, 4.66, 6.4], [9.71, 4.56, 7.13], [2.14, 6.17, 9.53], [9.63, 7.23, 5.3], [0.16, 7.52, 11.37], [5.45, 3.1, 3.75], [2.22, 6.94, 2.05], [1.88, 7.59, 6.83], [11.47, 10.38, 1.11], [1.88, 11.61, 1.77], [4.37, 6.98, 5.39], [3.81, 9.37, 1.15], [7.07, 7.23, 5.96], [6.29, 7.94, 0.72], [0.44, 6.4, 4.51], [2.69, 2.0, 2.93], [3.03, 9.86, 8.15], [4.28, 8.07, 10.21], [4.75, 5.8, 2.44], [7.33, 1.08, 4.6], [7.14, 4.04, 8.84]]}}, "density": {"method": "The volume that VASP's r²SCAN+rVV10 gave after the learned potential's quench.", "known_error": "It was 4% from the measured density (root mean square) in 45 oxide glasses and dense films.", "g_per_cm3": 2.25}, "thermal_conductivity": {"method": "Calculated by the harmonic theory of Allen and Feldman, in r²SCAN+rVV10 without spin, by our plane-wave PAW DFT code. That relaxed the cell's atoms again at its volume, to 0.003 eV/Å, and found its force constants by perturbation theory, at 500 eV and Γ. They were interpolated to 4×4×4 wavevectors, with the long-ranged forces of the Born charges. A mode's diffusivity sums its couplings to the others by the heat flux, and we gave that sum's delta function a Gaussian's standard deviation of 1.4 meV, which is four spacings of the lower half of the modes. The modes have Bose–Einstein statistics, and the structure is frozen at every temperature. Anharmonicity, the long free paths of sound waves, any electrons' heat and a film's interfaces are left out.", "known_error": "It usually reads low, and it failed its check on films. For about 55 bulk oxide glasses at room temperature, it gave a median 0.8 of the measured value, and 0.65 to 1.1 for eight in ten. About a quarter of those were measured as diffusivities, which we multiplied by our own heat capacities. For 19 oxide and nitride films the median was 0.8 too, but that range was 0.5 to 1.6, and it predicted the changes between one laboratory's films no better than assuming none. In–Zn and In–Ga–Zn oxides read 0.45 to 0.75, and no oxide of Hf or Zr could be checked. Other temperatures are nearly unchecked, and the cold values can be much lower still, as Si₃N₄'s was at 100 K.", "cautions": ["Some of these results are doubtful; see the notes after them."], "at_300_k_w_per_m_k": 0.481, "along_x_y_and_z_at_300_k_w_per_m_k": [0.462, 0.496, 0.485], "by_temperature_w_per_m_k": {"100 K": 0.293, "150 K": 0.365, "200 K": 0.415, "250 K": 0.452, "300 K": 0.481, "400 K": 0.521, "500 K": 0.548, "600 K": 0.565}, "notes_on_the_results": {"cautions": ["In this cell, some interpolated modes away from Γ are imaginary, and are left out."]}}, "dielectric_response": {"method": "Perturbation theory in r²SCAN+rVV10 by our DFT code, on a shifted 2×2×2 mesh, with the ions' part from the harmonic modes at Γ. One soft mode can dominate that part in a cell.", "known_error": "These weren't themselves checked against measurements. In 356 oxide cells both constants were a median 2% above those of a method in VASP, whose static constant erred by about 25% against measured oxides. That one was 1.6 to 1.8 times too high for five of nine films with much La or Zr, and only 0.4 to 0.6 of the four highest measured constants, those of Nb₂O₅, SrTa₂O₆, LaLuO₃ and a bismuth borate.", "electronic_dielectric_constant": 2.14, "static_dielectric_constant": 5.48, "mean_born_charges_e": {"K": 1.18, "O": -1.52, "P": 2.96, "Si": 3.01}}, "run_times": ["r²SCAN+rVV10 relaxation, perturbation theory with a field and Allen–Feldman sums in our DFT code (97 atoms): 465 s on 16 vCPUs (AMD EPYC)."]}